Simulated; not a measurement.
{"material": "amorphous SiO₂/largely crystalline HfO₂ with an oxide layer of 50% Gd and 50% Yb", "family": "dipole layers between amorphous silica and largely crystalline hafnia", "design": {"dopant": "Gd", "codopant": "Yb", "share": 50}, "added_cations_1e14_per_cm2": {"Gd": 3.63, "Yb": 3.63}, "method": "Learned potentials made this structure. NEP89 quenched the two films, and PET-MAD relaxed them, and then, with every mass set to 25 u, melted the middle of the stack at 5000 K, held it at 3200 K for 4.5 ps, cooled it to 1400 K in 9 ps and then to 100 K, and relaxed it. r²SCAN in VASP at 420 eV (PAW, Γ point, dipole correction) then relaxed it for up to 12 steps, towards 0.12 eV/Å. Atoms tagged 0 stayed where the potentials put them, and those tagged 2 moved as one body. A threshold shift is the vacuum step of a blank, which is the same stack with a layer of HfO₂, less this stack's. The learned potential is poor for open 4f shells, so it melted Y in place of Gd, and only the DFT relaxation tells the two apart. There Gd is trivalent, with its 4f electrons held in the core, so their levels are left out of the gap. The learned potential is poor for open 4f shells, so it melted Lu in place of Yb, and only the DFT relaxation tells the two apart. There Yb is trivalent, with its 4f electrons held in the core, so their levels are left out of the gap. Our DFT code has no PAW file of Eu, Gd or Yb with 4f in the core, so VASP calculated these cells. The undoped ones are our DFT code's.", "check_against_measurements": "This method missed its check: for six elements, differences between mean shifts were 0.32 V off, where 0.25 was allowed and predicting no change gives 0.44. That supports a large change's direction, and not its size. The other quantities are unchecked. Measured with Gd alone, in other stacks: about −0.35 V from a cap of unknown dose, though +0.11 V without the gate's silicon overlayer (Caraveo-Frescas et al., Applied Physics Letters, 2012). No measured shift was compared for Yb.", "limits": "There is no silicon channel, gate metal or fixed charge, and the layer was put at the interface by hand. The potentials have no explicit long-range electrostatics. PET-MAD's energies favour large dipoles more than r²SCAN's do, so it probably exaggerates differences between layers. The slab's free faces can set its gap. The melt's height is fixed by an assumed volume for each oxide, which the added thickness mostly repeats.", "note": "This is one small glass. Its step scatters from glass to glass by 0.6 to 1.2 V, depending on the layer, so only the mean of many is a prediction. A state's shares are of its weight inside VASP's PAW spheres, and another division would give other shares.", "zero_of_the_shifts": "The blank only adds HfO₂ to HfO₂, which should shift nothing, yet its vacuum step lies 0.26 ± 0.05 V from that of the stack with no layer, for an unknown cause. So the zero of these shifts is unsure by about that much, and those from the blank were mostly more negative than the measured ones.", "threshold_shift_of_all_cells_V": {"mean": -0.424, "standard_error": 0.083, "cells": 128, "mean_from_the_stack_with_no_layer": -0.159}, "r2SCAN": {"vacuum_step_hafnia_less_silica_eV": -3.617, "slab_gap_eV": 2.672, "highest_filled_state_shares": {"Si": 0.0, "O": 0.93, "Hf": 0.0, "Gd": 0.03, "Yb": 0.04}, "lowest_empty_state_shares": {"Si": 0.0, "O": 0.14, "Hf": 0.85, "Gd": 0.0, "Yb": 0.0}, "threshold_shift_V": 1.475, "largest_force_left_eV_per_angstrom": 0.302, "dopants": {"Gd": {"effective_coordination_number": 5.36, "oxygen_bond_angstrom": 2.283, "share_of_its_oxygens_on_Si": 0.48, "share_of_its_oxygens_on_Hf": 0.61}, "Yb": {"effective_coordination_number": 5.11, "oxygen_bond_angstrom": 2.193, "share_of_its_oxygens_on_Si": 0.64, "share_of_its_oxygens_on_Hf": 0.5}}, "Si_O_Si_bridges": 39, "oxygens_on_one_Si": 19, "O_O_bonds": 0}, "structure_from_the_learned_potentials": {"cell_angstrom": [10.5, 10.5, 29.0], "elements": "Si Si O O O Si O Si Si O O Si O O Si O O O O O O Si O O Si Si Si Si O O O Si O O O O Si O Si O O O O O Si O O O Si O O Si O Si O O Si O O O Si O Si O O O O O Si O Si O Hf O Hf O O O O O O O O O Hf Hf Hf Hf O O O O O O O Hf Hf Hf O O O O O Hf Hf O O O O Hf O Hf O O O Hf O Hf Hf O Hf O O Hf O O O O Hf Hf Hf O Hf O O O O O Hf O Hf O O O O Gd O O O O O O O Gd Yb O O O O Yb Gd Yb Yb Gd", "tags": "11010011101110000100101101000010011000100000001101111100010111110011101111111111112121212122211211222122222122221212212212121221212111212111122211111111111111111111", "positions_angstrom": [[10.447, 5.308, 13.894], [5.704, 7.625, 9.722], [6.332, 1.3, 5.081], [2.528, 3.295, 13.182], [5.314, 8.679, 8.288], [4.929, 1.329, 5.934], [5.868, 8.947, 10.852], [7.532, 5.269, 9.928], [2.705, 6.704, 13.445], [9.841, 3.925, 6.808], [7.142, 2.886, 13.023], [7.699, 1.002, 16.511], [0.804, 2.388, 11.337], [1.359, 10.039, 5.327], [8.41, 9.022, 7.275], [3.289, 8.158, 5.508], [5.456, 6.79, 6.304], [8.954, 5.934, 10.375], [3.045, 9.826, 7.52], [9.927, 9.384, 6.846], [4.386, 6.66, 9.891], [8.284, 3.799, 7.269], [6.329, 1.25, 11.139], [8.91, 9.321, 11.416], [10.483, 0.13, 5.972], [9.376, 8.99, 15.288], [7.74, 1.018, 5.855], [6.879, 6.454, 6.998], [4.402, 2.863, 6.014], [0.426, 1.409, 6.843], [4.26, 10.475, 12.406], [3.821, 6.833, 6.287], [3.861, 0.31, 5.244], [0.025, 3.715, 13.582], [8.798, 2.396, 10.857], [8.003, 7.577, 6.67], [0.567, 2.962, 7.234], [3.082, 6.84, 7.765], [10.268, 2.102, 10.1], [7.867, 2.301, 6.842], [8.279, 9.181, 8.867], [9.19, 0.723, 5.101], [6.716, 6.516, 8.618], [3.444, 5.372, 5.66], [4.472, 10.071, 8.294], [1.948, 3.514, 6.66], [8.921, 10.466, 16.065], [4.264, 0.155, 9.788], [2.856, 9.693, 5.89], [9.52, 7.964, 16.605], [6.763, 4.082, 10.846], [3.352, 5.796, 8.96], [6.659, 6.627, 10.831], [7.253, 2.608, 11.377], [8.104, 3.951, 8.861], [0.556, 2.949, 8.852], [3.469, 4.04, 6.61], [1.498, 5.843, 14.382], [7.447, 10.14, 6.637], [0.818, 10.117, 18.032], [6.742, 3.282, 14.52], [10.131, 0.537, 9.686], [1.076, 2.62, 12.899], [9.934, 6.243, 12.728], [3.98, 4.497, 8.115], [5.157, 0.792, 7.468], [2.013, 5.43, 9.72], [8.277, 8.115, 14.462], [5.217, 10.481, 11.097], [7.414, 4.981, 6.574], [9.554, 9.504, 9.937], [0.22, 8.409, 9.804], [7.732, 6.494, 19.741], [4.098, 10.16, 18.049], [7.64, 1.303, 19.877], [4.293, 7.568, 18.298], [9.424, 2.544, 20.207], [2.944, 0.098, 15.375], [0.328, 9.358, 14.757], [9.372, 0.04, 19.728], [6.078, 5.34, 19.688], [9.47, 5.3, 19.979], [2.466, 9.513, 23.911], [5.938, 7.859, 20.216], [2.464, 2.829, 22.385], [2.415, 3.602, 18.089], [5.963, 8.078, 22.391], [9.654, 8.889, 18.628], [4.214, 6.675, 21.905], [5.972, 2.422, 20.285], [9.465, 9.509, 23.916], [7.714, 9.197, 22.098], [2.463, 1.453, 23.858], [3.187, 5.076, 16.609], [4.112, 2.374, 18.143], [4.216, 0.164, 23.483], [2.494, 8.88, 18.555], [7.818, 6.436, 15.971], [2.464, 6.704, 23.86], [0.714, 9.196, 22.095], [0.717, 6.676, 21.904], [9.487, 7.813, 20.304], [0.714, 3.947, 22.092], [5.964, 2.83, 22.385], [7.715, 0.162, 23.484], [2.462, 4.262, 23.912], [7.713, 6.677, 21.905], [2.72, 5.166, 19.542], [4.213, 1.426, 21.901], [7.715, 5.413, 23.484], [0.717, 1.425, 21.9], [9.464, 2.829, 22.385], [0.725, 4.953, 17.983], [5.966, 4.258, 23.914], [1.044, 1.214, 13.703], [4.214, 5.413, 23.486], [7.716, 1.425, 21.901], [5.869, 8.918, 18.284], [0.715, 5.412, 23.483], [9.465, 6.7, 23.858], [0.752, 1.134, 19.731], [4.215, 3.947, 22.097], [2.503, 7.7, 20.264], [9.464, 8.079, 22.389], [6.112, 0.005, 19.561], [4.218, 9.199, 22.094], [9.464, 1.449, 23.854], [0.71, 7.536, 18.513], [2.466, 8.079, 22.388], [4.243, 1.187, 19.757], [0.715, 0.164, 23.481], [2.359, 8.008, 16.716], [4.4, 6.31, 19.9], [3.947, 5.723, 13.947], [5.964, 9.507, 23.919], [2.475, 2.643, 16.111], [9.465, 4.26, 23.912], [2.39, 2.554, 20.1], [3.384, 3.95, 14.801], [8.116, 5.631, 17.758], [0.85, 6.128, 19.898], [5.966, 1.447, 23.852], [7.715, 3.947, 22.095], [5.962, 6.698, 23.86], [2.469, 0.008, 19.963], [8.17, 7.52, 12.081], [7.756, 8.262, 18.493], [7.574, 2.201, 15.442], [3.194, 8.045, 14.212], [6.203, 7.573, 16.461], [6.355, 0.124, 16.72], [7.007, 4.834, 14.995], [2.077, 7.108, 12.077], [9.378, 3.808, 18.368], [2.54, 9.929, 13.421], [9.69, 5.565, 15.323], [5.144, 2.931, 14.933], [0.711, 2.312, 18.046], [8.088, 1.81, 17.888], [4.397, 1.161, 16.365], [0.992, 0.826, 15.923], [0.564, 6.554, 10.608], [0.837, 6.576, 16.529], [4.135, 7.038, 15.993]]}, "structure_after_r2SCAN": {"cell_angstrom": [10.5, 10.5, 29.0], "elements": "Si Si O O O Si O Si Si O O Si O O Si O O O O O O Si O O Si Si Si Si O O O Si O O O O Si O Si O O O O O Si O O O Si O O Si O Si O O Si O O O Si O Si O O O O O Si O Si O Hf O Hf O O O O O O O O O Hf Hf Hf Hf O O O O O O O Hf Hf Hf O O O O O Hf Hf O O O O Hf O Hf O O O Hf O Hf Hf O Hf O O Hf O O O O Hf Hf Hf O Hf O O O O O Hf O Hf O O O O Gd O O O O O O O Gd Yb O O O O Yb Gd Yb Yb Gd", "tags": "11010011101110000100101101000010011000100000001101111100010111110011101111111111112121212122211211222122222122221212212212121221212111212111122211111111111111111111", "positions_angstrom": [[10.773, 5.113, 13.68], [5.746, 7.58, 9.668], [6.332, 1.3, 5.081], [2.842, 3.005, 12.975], [5.314, 8.679, 8.288], [4.929, 1.329, 5.934], [6.032, 8.865, 10.79], [7.554, 5.194, 9.956], [3.035, 6.517, 13.161], [9.841, 3.925, 6.808], [7.497, 2.666, 12.945], [8.129, 0.716, 16.261], [1.011, 2.137, 11.202], [1.359, 10.039, 5.327], [8.41, 9.022, 7.275], [3.289, 8.158, 5.508], [5.456, 6.79, 6.304], [8.983, 5.91, 10.34], [3.045, 9.826, 7.52], [9.927, 9.384, 6.846], [4.397, 6.666, 9.892], [8.284, 3.799, 7.269], [6.497, 1.151, 11.052], [9.013, 9.318, 11.387], [10.483, 0.13, 5.972], [9.809, 8.717, 15.052], [7.74, 1.018, 5.855], [6.879, 6.454, 6.998], [4.402, 2.863, 6.014], [0.426, 1.409, 6.843], [4.519, 10.345, 12.412], [3.821, 6.833, 6.287], [3.861, 0.31, 5.244], [0.359, 3.523, 13.396], [8.964, 2.328, 10.77], [8.003, 7.577, 6.67], [0.567, 2.962, 7.234], [3.082, 6.84, 7.765], [10.392, 1.987, 10.021], [7.867, 2.301, 6.842], [8.279, 9.181, 8.867], [9.19, 0.723, 5.101], [6.716, 6.516, 8.618], [3.444, 5.372, 5.66], [4.472, 10.071, 8.294], [1.948, 3.514, 6.66], [9.351, 10.214, 15.755], [4.328, 0.103, 9.823], [2.856, 9.693, 5.89], [10.018, 7.719, 16.384], [6.87, 3.967, 10.893], [3.387, 5.791, 8.954], [6.663, 6.489, 10.83], [7.433, 2.487, 11.294], [8.104, 3.951, 8.861], [0.556, 2.949, 8.852], [3.469, 4.04, 6.61], [1.835, 5.655, 14.099], [7.447, 10.14, 6.637], [1.281, 9.766, 17.846], [7.105, 3.076, 14.418], [10.226, 0.446, 9.567], [1.362, 2.376, 12.728], [10.154, 6.074, 12.596], [3.98, 4.497, 8.115], [5.157, 0.792, 7.468], [2.094, 5.356, 9.762], [8.641, 7.841, 14.333], [5.389, 10.398, 11.047], [7.414, 4.981, 6.574], [9.601, 9.461, 9.876], [0.23, 8.333, 9.709], [8.192, 6.137, 19.465], [4.589, 9.808, 17.788], [8.144, 0.879, 19.613], [4.758, 7.225, 18.043], [9.92, 2.149, 19.956], [3.263, -0.221, 15.173], [0.743, 9.048, 14.464], [9.863, -0.356, 19.526], [6.549, 4.991, 19.375], [9.925, 4.912, 19.731], [2.97, 9.079, 23.628], [6.416, 7.469, 19.959], [2.968, 2.395, 22.102], [2.875, 3.249, 17.811], [6.467, 7.644, 22.108], [10.151, 8.52, 18.397], [4.718, 6.241, 21.622], [6.478, 2.026, 20.019], [9.969, 9.075, 23.632], [8.218, 8.763, 21.815], [2.967, 1.019, 23.574], [3.509, 4.81, 16.297], [4.555, 2.016, 17.866], [4.72, -0.27, 23.199], [2.983, 8.529, 18.294], [8.278, 6.2, 15.772], [2.968, 6.269, 23.577], [1.218, 8.762, 21.812], [1.221, 6.242, 21.621], [10.012, 7.387, 20.039], [1.218, 3.512, 21.809], [6.468, 2.396, 22.102], [8.219, -0.272, 23.2], [2.966, 3.828, 23.628], [8.217, 6.243, 21.621], [3.207, 4.809, 19.25], [4.717, 0.992, 21.618], [8.219, 4.979, 23.201], [1.221, 0.991, 21.616], [9.968, 2.395, 22.102], [1.183, 4.596, 17.757], [6.47, 3.824, 23.631], [1.323, 0.984, 13.55], [4.718, 4.979, 23.203], [8.22, 0.991, 21.617], [6.332, 8.563, 18.01], [1.219, 4.978, 23.2], [9.969, 6.266, 23.575], [1.242, 0.762, 19.468], [4.719, 3.513, 21.814], [3.005, 7.324, 20.005], [9.968, 7.645, 22.106], [6.597, -0.363, 19.295], [4.722, 8.765, 21.811], [9.968, 1.015, 23.57], [1.21, 7.178, 18.26], [2.97, 7.645, 22.105], [4.745, 0.819, 19.454], [1.219, -0.27, 23.198], [2.827, 7.703, 16.464], [4.867, 5.95, 19.612], [4.237, 5.434, 13.585], [6.468, 9.073, 23.636], [2.915, 2.361, 15.863], [9.969, 3.826, 23.629], [2.874, 2.176, 19.854], [3.761, 3.674, 14.519], [8.599, 5.367, 17.539], [1.296, 5.752, 19.614], [6.47, 1.013, 23.569], [8.219, 3.513, 21.812], [6.466, 6.264, 23.577], [2.977, -0.35, 19.695], [8.251, 7.458, 11.96], [8.237, 7.963, 18.294], [7.986, 2.048, 15.357], [3.664, 7.785, 13.959], [6.664, 7.327, 16.27], [6.778, -0.147, 16.427], [7.334, 4.641, 14.88], [2.228, 7.176, 11.97], [9.825, 3.448, 18.09], [2.752, 9.581, 13.204], [10.102, 5.303, 15.169], [5.52, 2.688, 14.781], [1.198, 1.962, 17.804], [8.593, 1.394, 17.676], [4.779, 0.83, 16.048], [1.359, 0.576, 15.728], [0.607, 6.495, 10.526], [1.34, 6.225, 16.298], [4.598, 6.735, 15.672]]}, "run_times": ["melt and quench of 2 cells with the learned potential PET-MAD, 64 runs (164 atoms): 2,868 to 4,470 s each on 4 vCPUs (AMD EPYC, Intel Xeon).", "r²SCAN relaxation in VASP, 128 runs (164 atoms): 917 to 5,126 s each on 16 vCPUs (AMD EPYC, Intel Xeon).", "HSE06 single point in VASP, 4 runs (164 atoms): 1,371 to 2,022 s each on 16 vCPUs (AMD EPYC, Intel Xeon)."]}